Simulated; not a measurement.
{"material": "ZrVSi on 4H-SiC(0001)", "family": "contacts to silicon carbide", "design": {"semiconductor": "4H-SiC", "face": "(0001)", "contact": "ZrVSi"}, "name": "ZrVSi on 4H-SiC(0001)", "semiconductor": "4H-SiC", "semiconductor_face": "(0001)", "contact": "ZrVSi", "contact_structure": "relaxed from COD 9008332", "contact_space_group": "P4/nmm", "spin": "none, so any magnetic order is left out", "terminating_element": null, "segregated_element": null, "method": "Periodic cells of alternating semiconductor and contact, each with two interfaces and its own orientation of the contact, which takes the strain. The learned potential PET-MAD chose each cell's endings and arrangement. Our DFT code then relaxed all but the semiconductor's middle in r²SCAN (PAW, 480 eV). A barrier joins r²SCAN's Fermi level to the bulk's HSE06 band edges through the electrostatic potential in that middle, with spin–orbit coupling in the valence edge. It is the named face's, and the interface energy is the mean of that face's and the opposite one's. The interface energy is against the bulk semiconductor and the strained contact, whose strain energy is the learned potential's, at the chemical potentials given, which are in the middle of any range that is left free, and against the pure element for any added atoms. That with no reservoir has each cell at the potentials that favour it least, of those that the two crystals allow. A relaxation has settled once its forces are under 0.12 eV/Å and the next step promises under 0.03 eV, or once they are under 0.35 eV/Å and two steps have gained under 0.03 eV.", "check_against_measurements": {"summary": "This method failed its comparison with measurements on such contacts. Against 8 published barriers of cleanly laid or reacted contacts on bare 6H-SiC, it was 0.39 eV off (root mean square), and 0.18 eV too high on average. Seven more, on oxygen-covered 3C-SiC, were 0.71 eV too low. Over all 15, the difference between two contacts was 0.51 eV off, which is worse than the 0.41 eV of predicting none, and had the right sign in only 12 of 23 pairs that differ by 0.2 eV or more. Most compounds, and interface energies, are unchecked. The calculated gaps are 0.11 to 0.14 eV under the measured ones in Hara's thesis (Kyoto University). So these values are this method's, and aren't known to be a real contact's.", "properties": {}}, "notes": ["with one cell, the barrier is that of the arrangement found, and another search could give a different one", "on this polar face the barrier is rough, as the potential's slope in the semiconductor's middle is followed in a straight line to the face", "every interface is clean and at 0 K; the search lets the outer 3 to 4 Å of each crystal mix, which for a reactive metal can take up most or all of the contact, as that may be only 11 Å thick", "the search is short and can miss the lowest arrangement, and the barriers have no image lowering or band bending", "the k-mesh is shifted to leave out the zone's centre, so states at a band's very edge aren't sampled; a negative barrier means that the Fermi level lies in the band, and its size is rough", "VASP supplied the band edges' small steps from the k-mesh to the true extrema, and the spin–orbit shift", "the search could add or remove outer atoms, so the element that meets the contact needn't be the one that usually ends this face"], "electron_barrier_eV": 1.56, "hole_barrier_eV": 1.58, "hse06_band_gap_eV": 3.14, "interface_energy_J_per_m2": 1.85, "interface_energy_with_no_reservoir_J_per_m2": 3.08, "values_are": "means over the cells", "cells_without_a_result": 0, "barrier_standard_error_eV": 0.27, "barrier_standard_error_is": "from the 0.27 eV by which such a contact's cells usually scatter", "chemical_potentials_against_the_elements_eV": {"Si": -0.36, "C": -0.36, "Zr": -1.04, "V": -1.04}, "cells": [{"contact_face": "(001)", "contact_strains_percent": [2.4, -1.5], "area_angstrom2": 41.0, "formula": "C45Si63V12Zr18", "electron_barrier_eV": 1.56, "hole_barrier_eV": 1.58, "interface_energy_J_per_m2": 1.85, "rough_electron_barrier_at_the_opposite_face_eV": 1.84, "k_mesh": [6, 4, 1], "largest_force_eV_per_angstrom": 0.112, "relaxation_settled": true, "thickest_mixed_layer_angstrom": 0.0, "contact_atoms": 48, "contact_atoms_over_3.6_angstrom_from_the_semiconductors": 36, "structure_from_the_learned_potential": {"lattice_angstrom": [[0.0, 5.327, 0.0], [-7.689, -2.664, 0.0], [2.351, -1.022, 42.692]], "species": ["Zr", "Zr", "Zr", "Zr", "Zr", "Zr", "Si", "Si", "Si", "C", "C", "C", "C", "C", "Si", "Si", "Si", "Si", "Si", "C", "C", "C", "C", "C", "Si", "Si", "Si", "Si", "Si", "C", "C", "C", "C", "C", "Si", "Si", "Si", "Si", "Si", "C", "C", "C", "C", "C", "Si", "Si", "Si", "Si", "Si", "C", "C", "C", "C", "C", "Si", "Si", "Si", "Si", "Si", "C", "C", "C", "C", "C", "Si", "Si", "Si", "Si", "Si", "C", "C", "C", "C", "C", "Si", "Si", "Si", "Si", "Si", "C", "C", "C", "C", "C", "Si", "Si", "Si", "Si", "Si", "C", "C", "C", "C", "C", "Si", "Si", "Si", "Si", "Si", "Si", "Si", "Si", "Zr", "Zr", "Zr", "Zr", "Zr", "Zr", "Si", "Si", "Si", "V", "V", "V", "V", "V", "V", "Si", "Si", "Si", "Zr", "Zr", "Zr", "Zr", "Zr", "Zr", "Si", "Si", "Si", "V", "V", "V", "V", "V", "V", "Si", "Si", "Si"], "cartesian_positions_angstrom": [[-4.095, 0.035, -14.898], [-6.67, 2.7, -14.899], [-1.538, 2.697, -14.888], [-6.597, 0.059, -12.833], [-4.173, 2.722, -12.83], [-1.54, 0.036, -12.788], [-4.029, 0.081, -12.148], [-1.541, 2.702, -12.162], [-6.745, 2.744, -12.149], [-7.68, 2.667, -10.438], [-3.092, 0.003, -10.438], [-4.616, 2.647, -10.398], [-6.152, -0.016, -10.399], [-1.54, 2.638, -10.284], [-1.541, 4.433, -9.803], [-4.652, -0.938, -9.782], [-6.117, 1.727, -9.783], [-3.113, 1.777, -9.766], [-7.655, -0.886, -9.767], [-1.54, 4.453, -7.901], [-4.612, -0.89, -7.872], [-6.157, 1.773, -7.872], [-7.686, -0.895, -7.865], [-3.082, 1.768, -7.865], [-7.691, 0.887, -7.255], [-3.077, 3.551, -7.255], [-4.618, 0.883, -7.242], [-6.15, -1.781, -7.242], [-1.539, 0.891, -7.247], [-1.538, 0.886, -5.348], [-6.149, -1.777, -5.344], [-7.693, 0.888, -5.353], [-3.072, 3.552, -5.353], [-4.616, 0.886, -5.344], [-7.689, -0.888, -4.73], [-4.612, -0.89, -4.728], [-6.154, 1.774, -4.728], [-1.538, 4.439, -4.728], [-3.076, 1.776, -4.73], [-7.69, -0.888, -2.836], [-4.614, -0.888, -2.836], [-6.152, 1.776, -2.836], [-1.538, 4.44, -2.836], [-3.076, 1.776, -2.836], [-6.152, 0.0, -2.205], [-3.076, 0.0, -2.205], [-4.614, 2.664, -2.205], [0.0, 0.0, -2.205], [-1.538, 2.664, -2.205], [-6.152, 0.0, -0.312], [-3.076, 0.0, -0.312], [-4.614, 2.664, -0.312], [0.0, 0.0, -0.312], [-1.538, 2.664, -0.312], [-7.69, -0.888, 0.312], [-4.614, -0.888, 0.312], [-6.152, 1.776, 0.312], [-1.538, 4.44, 0.312], [-3.076, 1.776, 0.312], [-7.69, -0.888, 2.199], [-4.614, -0.888, 2.199], [-6.152, 1.776, 2.199], [-1.538, 4.44, 2.199], [-3.076, 1.776, 2.199], [-1.538, 0.888, 2.83], [-6.152, -1.776, 2.83], [-7.69, 0.888, 2.83], [-3.076, 3.552, 2.83], [-4.614, 0.888, 2.83], [-1.538, 0.892, 4.724], [-6.15, -1.776, 4.728], [-7.686, 0.89, 4.726], [-3.077, 3.554, 4.726], [-4.614, 0.888, 4.731], [-7.688, -0.886, 5.347], [-4.614, -0.89, 5.356], [-6.15, 1.777, 5.357], [-1.537, 4.443, 5.342], [-3.077, 1.779, 5.351], [-1.536, 4.447, 7.222], [-7.69, -0.884, 7.232], [-3.076, 1.78, 7.243], [-4.615, -0.893, 7.255], [-6.149, 1.776, 7.256], [-1.533, 2.679, 7.858], [-3.068, 0.0, 7.866], [-0.007, 5.334, 7.87], [-6.158, -0.006, 7.878], [-4.609, 2.658, 7.889], [-1.528, 2.69, 9.739], [-3.068, -0.003, 9.748], [-0.016, 0.009, 9.754], [-6.165, -0.012, 9.785], [-4.604, 2.648, 9.828], [-3.017, 1.761, 10.401], [-4.605, -0.875, 10.392], [-6.183, 1.772, 10.395], [-0.044, 1.771, 10.437], [-1.537, 4.452, 10.492], [-1.754, 1.56, 12.575], [-6.89, 1.681, 12.673], [-4.311, -0.924, 12.718], [-4.314, 1.72, 13.351], [-6.905, -0.983, 13.392], [-1.741, 4.282, 13.431], [-1.756, 1.658, 15.416], [-6.875, 1.676, 15.441], [-4.319, -0.981, 15.453], [-6.888, -0.988, 16.215], [-4.312, 1.681, 16.208], [-1.751, 4.326, 16.23], [-0.475, 0.337, 18.005], [-5.601, 0.351, 17.999], [-3.038, 3.0, 18.007], [-0.473, 2.997, 18.009], [-5.602, 3.012, 18.001], [-3.037, 0.344, 18.001], [-1.754, 1.668, 19.78], [-6.88, 1.674, 19.777], [-4.318, -0.987, 19.774], [-6.88, -0.989, 20.589], [-4.317, 1.677, 20.588], [-1.754, 4.335, 20.589], [-1.752, 1.675, 22.648], [-6.878, 1.675, 22.648], [-4.316, -0.987, 22.647], [-6.878, -0.989, 23.46], [-4.316, 1.676, 23.455], [-1.752, 4.339, 23.455], [-0.472, 0.34, 25.232], [-5.599, 0.346, 25.231], [-3.036, 3.009, 25.224], [-0.472, 3.01, 25.232], [-5.599, 3.006, 25.232], [-3.035, 0.346, 25.223], [-1.753, 1.675, 27.012], [-6.877, 1.674, 27.025], [-4.312, -0.988, 27.011]]}, "structure_relaxed_in_r2scan": {"lattice_angstrom": [[0.0, 5.327, 0.0], [-7.689, -2.664, 0.0], [2.361, -1.02, 42.7]], "species": ["Zr", "Zr", "Zr", "Zr", "Zr", "Zr", "Si", "Si", "Si", "C", "C", "C", "C", "C", "Si", "Si", "Si", "Si", "Si", "C", "C", "C", "C", "C", "Si", "Si", "Si", "Si", "Si", "C", "C", "C", "C", "C", "Si", "Si", "Si", "Si", "Si", "C", "C", "C", "C", "C", "Si", "Si", "Si", "Si", "Si", "C", "C", "C", "C", "C", "Si", "Si", "Si", "Si", "Si", "C", "C", "C", "C", "C", "Si", "Si", "Si", "Si", "Si", "C", "C", "C", "C", "C", "Si", "Si", "Si", "Si", "Si", "C", "C", "C", "C", "C", "Si", "Si", "Si", "Si", "Si", "C", "C", "C", "C", "C", "Si", "Si", "Si", "Si", "Si", "Si", "Si", "Si", "Zr", "Zr", "Zr", "Zr", "Zr", "Zr", "Si", "Si", "Si", "V", "V", "V", "V", "V", "V", "Si", "Si", "Si", "Zr", "Zr", "Zr", "Zr", "Zr", "Zr", "Si", "Si", "Si", "V", "V", "V", "V", "V", "V", "Si", "Si", "Si"], "cartesian_positions_angstrom": [[-4.113, 0.027, -14.886], [-6.658, 2.698, -14.888], [-1.541, 2.699, -14.906], [-6.606, 0.059, -12.881], [-4.164, 2.712, -12.881], [-1.541, 0.035, -12.799], [-4.047, 0.084, -12.125], [-1.541, 2.694, -12.16], [-6.725, 2.761, -12.128], [-7.67, 2.663, -10.44], [-3.095, -0.0, -10.439], [-4.615, 2.648, -10.402], [-6.148, -0.017, -10.402], [-1.538, 2.636, -10.29], [-1.538, 4.426, -9.793], [-4.652, -0.943, -9.761], [-6.112, 1.722, -9.763], [-3.111, 1.781, -9.758], [-7.654, -0.882, -9.759], [-1.538, 4.454, -7.901], [-4.61, -0.888, -7.87], [-6.155, 1.775, -7.871], [-7.685, -0.896, -7.867], [-3.081, 1.767, -7.866], [-7.69, 0.887, -7.251], [-3.076, 3.55, -7.251], [-4.616, 0.884, -7.236], [-6.15, -1.78, -7.237], [-1.538, 0.891, -7.243], [-1.538, 0.886, -5.348], [-6.15, -1.776, -5.344], [-7.693, 0.889, -5.354], [-3.072, 3.552, -5.353], [-4.616, 0.888, -5.344], [-7.69, -0.888, -4.726], [-4.612, -0.888, -4.724], [-6.154, 1.776, -4.724], [-1.538, 4.44, -4.724], [-3.076, 1.776, -4.726], [-7.69, -0.888, -2.836], [-4.614, -0.888, -2.836], [-6.152, 1.776, -2.836], [-1.538, 4.44, -2.836], [-3.076, 1.776, -2.836], [-6.152, 0.0, -2.205], [-3.076, 0.0, -2.205], [-4.614, 2.664, -2.205], [0.0, 0.0, -2.205], [-1.538, 2.664, -2.205], [-6.152, 0.0, -0.312], [-3.076, 0.0, -0.312], [-4.614, 2.664, -0.312], [0.0, 0.0, -0.312], [-1.538, 2.664, -0.312], [-7.69, -0.888, 0.312], [-4.614, -0.888, 0.312], [-6.152, 1.776, 0.312], [-1.538, 4.44, 0.312], [-3.076, 1.776, 0.312], [-7.69, -0.888, 2.199], [-4.614, -0.888, 2.199], [-6.152, 1.776, 2.199], [-1.538, 4.44, 2.199], [-3.076, 1.776, 2.199], [-1.538, 0.888, 2.83], [-6.152, -1.776, 2.83], [-7.69, 0.888, 2.83], [-3.076, 3.552, 2.83], [-4.614, 0.888, 2.83], [-1.548, 0.888, 4.724], [-6.161, -1.781, 4.73], [-7.697, 0.886, 4.726], [-3.087, 3.551, 4.726], [-4.624, 0.883, 4.732], [-7.7, -0.89, 5.349], [-4.627, -0.894, 5.356], [-6.162, 1.77, 5.357], [-1.548, 4.44, 5.342], [-3.088, 1.775, 5.348], [-1.557, 4.44, 7.222], [-7.71, -0.892, 7.238], [-3.095, 1.774, 7.237], [-4.636, -0.9, 7.26], [-6.172, 1.765, 7.261], [-1.558, 2.672, 7.856], [-3.088, -0.005, 7.866], [-0.033, 5.323, 7.872], [-6.183, -0.016, 7.885], [-4.628, 2.645, 7.886], [-1.571, 2.682, 9.735], [-3.097, -0.01, 9.743], [-0.054, -0.011, 9.759], [-6.201, -0.024, 9.817], [-4.636, 2.636, 9.835], [-3.049, 1.742, 10.385], [-4.624, -0.886, 10.384], [-6.221, 1.767, 10.391], [-0.096, 1.746, 10.41], [-1.584, 4.433, 10.524], [-1.669, 1.561, 12.522], [-6.843, 1.72, 12.691], [-4.214, -0.918, 12.684], [-4.258, 1.738, 13.33], [-6.812, -0.95, 13.377], [-1.684, 4.308, 13.44], [-1.704, 1.686, 15.367], [-6.836, 1.69, 15.435], [-4.272, -0.978, 15.436], [-6.844, -0.976, 16.22], [-4.268, 1.686, 16.206], [-1.716, 4.352, 16.24], [-0.44, 0.363, 17.995], [-5.565, 0.347, 17.989], [-3.011, 3.02, 17.991], [-0.443, 3.012, 18.0], [-5.564, 3.008, 17.993], [-3.008, 0.357, 18.0], [-1.733, 1.685, 19.755], [-6.856, 1.681, 19.752], [-4.294, -0.982, 19.756], [-6.86, -0.981, 20.592], [-4.297, 1.682, 20.595], [-1.73, 4.348, 20.593], [-1.741, 1.678, 22.628], [-6.865, 1.68, 22.626], [-4.301, -0.984, 22.627], [-6.867, -0.984, 23.463], [-4.305, 1.682, 23.467], [-1.739, 4.342, 23.466], [-0.454, 0.343, 25.224], [-5.594, 0.35, 25.226], [-3.023, 3.012, 25.223], [-0.455, 3.007, 25.231], [-5.595, 3.012, 25.229], [-3.024, 0.347, 25.221], [-1.739, 1.671, 26.989], [-6.87, 1.678, 27.018], [-4.311, -0.983, 26.988]]}}], "notes_on_the_results": {"notes": ["the search could add or remove atoms at the chemical potentials given, as if from a reservoir, and the interface energy includes what that gained; had the two crystals been their only source, with pure elements left over, the same cells would give 3.08 J/m², or less if those elements reacted in turn"]}, "run_times": ["structure search with the learned potential PET-MAD (138 atoms): 684 s on 16 vCPUs (AMD EPYC).", "r²SCAN relaxation in our DFT code (138 atoms): 150 s on 16 vCPUs (Intel Xeon).", "r²SCAN single point in our DFT code (138 atoms): 386 s on 16 vCPUs (AMD EPYC)."]}